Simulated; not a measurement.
{"formula": "TaN", "space_group": "P-6m2", "property": "dilute substitutional solute", "of": {"solute": "Ni"}, "method": {"name": "r²SCAN supercell, relaxed in a fixed cell and corrected for its strain", "program": "dft", "known_error": "In pure non-magnetic metals, plain r²SCAN missed 22 measured heats of solution by 0.13 eV on average and up to 0.5, 32 changes of volume by 0.6 Å³ and up to 3.8, with transition metals' the worst, and 18 bindings with a vacancy by 0.07 eV and up to 0.2, and all three heats at saturation were 0.3 to 0.7 eV too high; no compound was checked."}, "notes": ["One atom of Ni took the place of one of Ta or N in a supercell of 64 atoms that repeats every 9.7 Å, and the atoms were relaxed in the fixed cell. Each of two unlike sites was calculated.", "No site between the atoms was calculated. Each relaxation kept its starting symmetry, so a lower form with less would have been missed. Zero-point motion and the entropy of vibrations are left out.", "The values leave out spin–orbit coupling.", "The remaining notes are on the crystal's structure and ground state.", "A real form can lie above another if it is made at high pressure or temperature. DFT can also misrank two forms, as r²SCAN puts rutile above anatase, and hcp Co above bcc."], "values": {"replaces": "Ta", "heat_of_solution_from_its_element_eV": 2.18, "chemical_potential_of_the_replaced_atom_for_that_heat_from_its_element_eV": -1.59, "heat_of_solution_at_saturation_eV": 2.18, "change_of_volume_Å3_per_solute_atom": -2.8}, "structure": {"cell": {"a": 2.936, "c": 2.885}, "sites": [["Ta", "1a", 0, 0, 0], ["N", "1d", "1/3", "2/3", 0.5]], "relaxed_in": "r²SCAN", "starting_structure": "a measured one from the Crystallography Open Database"}, "ground_state": {"method": "r²SCAN", "program": "dft", "energy_above_hull_meV_per_atom": 22, "magnetic_order": "none"}, "notes_on_the_results": {"notes": ["Its heat of solution on Ta is 2.18 eV, counted from ferromagnetic fcc Ni (space group Fm-3m). That is for the growth of the host that favours the solute most, with a chemical potential, counted from the element at 0 K, of −1.59 eV for Ta, in equilibrium with solid Ta₃N₅ from the Materials Project. It would be 5.82 eV on N, in the growth that favours each. So those differences aren't site preferences. In a growth in which the host is poorest in Ta, the Ni prefers the site of Ta to that of N by 4.80 eV. In a growth in which the host is poorest in N, the Ni prefers the site of Ta to that of N by 2.49 eV. None of the compounds of Ni that were calculated would form first in that growth, so the heat at saturation is the same. The higher that is, the less dissolves.", "Relaxing moves the nearest atoms: 6 N by 0.10 Å outwards on average. By the cell's stress and the host's bulk modulus, each atom of Ni would shrink the crystal by 2.8 Å³, or 26% of a mean atom's volume. The Ni has next to no moment.", "The remaining notes are on the crystal's structure and ground state.", "The crystal lies 22 meV per atom above another structure of this formula, a measured one (COD 2106407) in space group P-62m."]}, "run_times": {"this_property": ["Choice of a supercell: 3 s on 16 vCPUs (Intel Xeon).", "r²SCAN single point, 3 runs (2 atoms, 6,912 k-points): 11 to 13 s each on 4 vCPUs (Intel Xeon), summing to 36 s.", "r²SCAN single point, 4 runs (64 atoms): from 69 s (3×3×3 k-mesh, spin-polarised) to 6.5 min (6×6×6 k-mesh) on 16 vCPUs, summing to 13 min.", "r²SCAN relaxation in a fixed cell, 8 runs (64 atoms, 3×3×3 k-mesh): from 40 s (4 steps) to 3.2 min (spin-polarised, 6 steps) on 16 vCPUs (AMD EPYC), summing to 14 min.", "Together these used 7.3 vCPU-hours.", "Its runs, timed or not, include those on the perfect crystal, but not any shared ones behind its elements' energies and its competing phases."]}}